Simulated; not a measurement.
{"material": "amorphous Zr₀.₈Ta₀.₂O₂.₁ on monolayer WS₂", "family": "amorphous insulators on monolayer channels", "design": {"channel": "WS2", "host": "Zr", "guest": "Ta", "share": 0.2, "nitrogen": 0}, "what": "one periodic stack of amorphous Zr₀.₈Ta₀.₂O₂.₁ and monolayer WS₂, with two interfaces", "formula": "Ta8W12Zr32H8O88S24", "method": "A stack is periodic, with one perfect trigonal prismatic sheet of 12 formula units between the two faces of a film of the insulator. The film was melted and quenched alone by the learned potential PET-MAD, with every mass set to 25 u, and four hydrogens on each face, which extra anions balance (two H₂O in an oxide). Restraints kept it within 21 Å, the anions apart, and each hydrogen on an anion near its face. That potential, with D3's dispersion, laid the sheet on the film and set the stack's height. Then r²SCAN+rVV10 relaxed its atoms for up to about eight steps at Γ, and r²SCAN at one other k-point lined up the sheet and the film's middle by the potentials at their atoms. The insulator's edges are medians over 6 cells of the glass alone, which PET-MAD quenched and r²SCAN relaxed. They are from PBE0 with 1/ε∞ of exact exchange, in one snapshot of PET-MAD's zero-point and 300 K vibrations. The sheet is cut from the 2H crystal, as r²SCAN+rVV10 relaxes that. Its edges are the free sheet's in HSE06, each moved as spin–orbit coupling moves r²SCAN's. The code is our DFT code, but for the crystal, the spin–orbit shifts and the glass's ε∞, which are VASP's.", "check_against_measurements": {"summary": "This method failed its check, against 20 barriers for holes by photoemission on MoS₂ and WS₂ of one or more layers. A change of insulator was 1.31 eV off (root mean square), where 0.5 was allowed and predicting no change gives 1.28. The values were 1.0 eV off, and the worst, one each of TiO₂ and ZnO, 2.5 eV. Three changes of channel on silica were 0.95 eV off, against 0.57. Six conduction edges by internal photoemission were from 0.4 eV too low to 1.4 eV too high. These figures are from before hydrogen was tethered to the anions in the melt. The channel's gap, which the barrier for electrons subtracts, is unchecked, as are the density, the permittivity and the bonds.", "properties": {}}, "caveats": ["The barriers rest on the dipoles of the film's faces, which the potential and the assumed amount of hydrogen set, and the standard errors leave that out. The potential feels no long-range field, and nothing keeps a film unpolarised. So a stack's barriers are for the film's middle, between faces whose own can differ by 2 eV. An insulator that is grown on a sheet may meet it quite differently, and its screening of the sheet's gap isn't included.", "A stack has a gap if r²SCAN gives it over 0.3 eV at its one k-point. The others are averaged in, and the mean is unsound if they are the majority.", "By our own rule, a cell is partly crystallised if its cations' strongest Bragg peak is over half a perfect crystal's. Glassy ones have 0.15 to 0.4 of it, and some lie between.", "The hybrid's gaps of these glasses can miss those of real films by about 2 eV either way. Silica's is 9.9 eV against a measured 8.9 (Afanas'ev and Stesmans, 2000).", "The quick quench leaves defects in some films, such as molecules of water, or silicon with under four anions."], "against_photoemission": "This very pair wasn't compared. In the check's ZrO₂ on monolayer WS₂, the barrier for holes is 0.57 eV below one group's measured value. This design may miss by another amount.", "this_stack": {"electron_barrier_ev": 1.761, "hole_barrier_ev": 1.699, "r2scan_gap_at_one_k_point_ev": 2.472}, "mean_of_all_stacks": {"electron_barrier_ev": 1.223, "hole_barrier_ev": 2.236, "percent_with_a_gap": 100.0}, "partly_crystallised": false, "strongest_bragg_peak_of_the_cations": 0.221, "closest_pair_across_without_hydrogen": {"atoms": "S–O", "angstrom": 3.06}, "hydrogens_on_no_anion": 0, "oxygens_with_two_or_more_hydrogens": 0, "quench_ps": 14.1, "structure_from_learned_potential": {"lattice_angstrom": [[10.97, 0.0, 0.0], [-5.485, 9.5, 0.0], [0.0, 0.0, 26.672]], "sites_fractional": [["W", 0.1868, 0.6872, 0.0581], ["S", 0.8529, 0.3537, 0.9983], ["S", 0.8538, 0.357, 0.1145], ["W", 0.353, 0.0206, 0.0579], ["S", 0.0207, 0.6886, 0.9994], ["S", 0.0188, 0.6871, 0.1155], ["W", 0.1863, 0.1871, 0.0577], ["S", 0.8523, 0.854, 0.9992], ["S", 0.853, 0.8542, 0.1166], ["W", 0.3544, 0.5204, 0.058], ["S", 0.0194, 0.1869, 0.999], ["S", 0.0197, 0.1888, 0.1162], ["W", 0.5195, 0.8532, 0.0587], ["S", 0.189, 0.5215, 0.9997], ["S", 0.1865, 0.52, 0.116], ["W", 0.5191, 0.3539, 0.0573], ["S", 0.1868, 0.0206, 0.999], ["S", 0.1864, 0.0206, 0.1164], ["W", 0.6866, 0.6876, 0.058], ["S", 0.3524, 0.3541, 0.9989], ["S", 0.3531, 0.3535, 0.1164], ["W", 0.8536, 0.0205, 0.0579], ["S", 0.5205, 0.6882, 0.9999], ["S", 0.5196, 0.6869, 0.1171], ["W", 0.6861, 0.1885, 0.0573], ["S", 0.3538, 0.8528, 0.9998], ["S", 0.3525, 0.8541, 0.1169], ["W", 0.8524, 0.5211, 0.0568], ["S", 0.519, 0.1865, 0.9988], ["S", 0.5203, 0.1887, 0.1158], ["W", 0.0192, 0.8548, 0.0577], ["S", 0.6857, 0.5212, 0.9986], ["S", 0.6866, 0.52, 0.116], ["W", 0.0198, 0.3541, 0.0571], ["S", 0.6856, 0.02, 0.0001], ["S", 0.6871, 0.0229, 0.1163], ["O", 0.8262, 0.8651, 0.5027], ["O", 0.6162, 0.7124, 0.688], ["Zr", 0.0727, 0.1668, 0.5914], ["Zr", 0.5289, 0.632, 0.6235], ["Zr", 0.6339, 0.6851, 0.5063], ["Zr", 0.2556, 0.6635, 0.8758], ["O", 0.5156, 0.0815, 0.222], ["O", 0.3867, 0.5999, 0.8914], ["O", 0.3754, 0.6925, 0.6303], ["Zr", 0.245, 0.9348, 0.4607], ["Ta", 0.1339, 0.581, 0.7401], ["Ta", 0.1568, 0.2271, 0.3029], ["O", 0.3325, 0.9439, 0.5373], ["Zr", 0.1283, 0.8462, 0.5791], ["O", 0.9351, 0.7338, 0.2356], ["O", 0.5157, 0.7519, 0.4721], ["Zr", 0.3564, 0.5639, 0.3056], ["O", 0.0576, 0.5486, 0.9015], ["Zr", 0.5663, 0.4083, 0.3143], ["Zr", 0.7961, 0.0703, 0.3496], ["O", 0.3582, 0.1531, 0.4868], ["O", 0.8818, 0.0672, 0.4211], ["O", 0.4669, 0.9948, 0.4494], ["Zr", 0.646, 0.6502, 0.7521], ["O", 0.211, 0.6191, 0.8045], ["O", 0.7558, 0.5423, 0.3537], ["O", 0.1406, 0.072, 0.2713], ["O", 0.6271, 0.34, 0.7794], ["O", 0.0707, 0.7861, 0.5058], ["O", 0.1374, 0.0325, 0.5805], ["O", 0.968, 0.1984, 0.301], ["O", 0.1852, 0.1179, 0.7127], ["O", 0.7653, 0.2294, 0.7159], ["O", 0.6457, 0.2691, 0.4576], ["O", 0.938, 0.0723, 0.8439], ["O", 0.6929, 0.6575, 0.4305], ["Zr", 0.4323, 0.7953, 0.4153], ["O", 0.5976, 0.8144, 0.5773], ["Zr", 0.2699, 0.3501, 0.7099], ["O", 0.2648, 0.5385, 0.7106], ["O", 0.4266, 0.2067, 0.8511], ["O", 0.4435, 0.9314, 0.3544], ["O", 0.9019, 0.0325, 0.6352], ["O", 0.3617, 0.4414, 0.6418], ["O", 0.9178, 0.5242, 0.4286], ["Zr", 0.6442, 0.2202, 0.6505], ["O", 0.9509, 0.6984, 0.6158], ["O", 0.5407, 0.1997, 0.3139], ["O", 0.6057, 0.0291, 0.5368], ["O", 0.7347, 0.1874, 0.3788], ["Zr", 0.9162, 0.6095, 0.6834], ["O", 0.3624, 0.3603, 0.3109], ["O", 0.0665, 0.2861, 0.7457], ["Zr", 0.7443, 0.0253, 0.5852], ["O", 0.5221, 0.333, 0.3906], ["O", 0.8559, 0.3649, 0.847], ["O", 0.5723, 0.6062, 0.3085], ["O", 0.0442, 0.5167, 0.6664], ["O", 0.6106, 0.28, 0.5772], ["Ta", 0.6623, 0.2284, 0.256], ["O", 0.4799, 0.442, 0.7366], ["O", 0.2712, 0.2935, 0.7933], ["O", 0.1905, 0.6637, 0.5645], ["O", 0.888, 0.8819, 0.3281], ["O", 0.1801, 0.5077, 0.4707], ["O", 0.6539, 0.803, 0.7953], ["O", 0.8706, 0.0281, 0.7498], ["Zr", 0.0409, 0.861, 0.2911], ["Zr", 0.2862, 0.0029, 0.7001], ["Zr", 0.5302, 0.1378, 0.391], ["O", 0.1514, 0.2107, 0.3719], ["O", 0.9348, 0.479, 0.7544], ["O", 0.311, 0.0639, 0.3938], ["O", 0.6933, 0.1129, 0.8033], ["Zr", 0.071, 0.6015, 0.4938], ["Zr", 0.7572, 0.4974, 0.5739], ["O", 0.6697, 0.0561, 0.2879], ["Zr", 0.1929, 0.5138, 0.6229], ["O", 0.8294, 0.2508, 0.215], ["O", 0.3703, 0.9894, 0.7638], ["O", 0.6674, 0.5058, 0.5048], ["O", 0.1527, 0.2277, 0.4868], ["Zr", 0.0687, 0.1111, 0.7848], ["O", 0.0536, 0.7397, 0.3417], ["O", 0.9048, 0.4879, 0.5363], ["Zr", 0.7128, 0.7321, 0.3603], ["O", 0.2306, 0.7513, 0.4386], ["Ta", 0.7741, 0.3079, 0.7843], ["O", 0.1322, 0.9826, 0.8131], ["Ta", 0.4669, 0.357, 0.8053], ["O", 0.1177, 0.5164, 0.3223], ["Ta", 0.9615, 0.0386, 0.4754], ["Ta", 0.2747, 0.4321, 0.5017], ["O", 0.8468, 0.385, 0.2984], ["Zr", 0.9602, 0.5391, 0.3534], ["O", 0.3131, 0.8623, 0.8776], ["Zr", 0.0166, 0.4022, 0.2591], ["Zr", 0.4225, 0.8601, 0.5847], ["O", 0.412, 0.7341, 0.2655], ["O", 0.6368, 0.3865, 0.2457], ["O", 0.3715, 0.6226, 0.3736], ["Zr", 0.3131, 0.0041, 0.8313], ["O", 0.9208, 0.1169, 0.5386], ["O", 0.645, 0.8672, 0.3717], ["O", 0.0927, 0.9956, 0.447], ["O", 0.5648, 0.0069, 0.632], ["O", 0.5623, 0.5332, 0.8297], ["O", 0.7481, 0.4443, 0.6522], ["O", 0.1581, 0.3747, 0.5648], ["O", 0.3913, 0.4236, 0.4519], ["O", 0.6867, 0.6354, 0.5829], ["O", 0.8204, 0.211, 0.6246], ["O", 0.1027, 0.2906, 0.6542], ["O", 0.8268, 0.668, 0.7352], ["O", 0.1343, 0.7442, 0.7207], ["Ta", 0.7522, 0.9842, 0.8206], ["O", 0.0574, 0.5587, 0.2149], ["Zr", 0.4496, 0.9239, 0.2808], ["Zr", 0.288, 0.2208, 0.4262], ["O", 0.4295, 0.5514, 0.5438], ["O", 0.662, 0.9314, 0.8837], ["Zr", 0.9107, 0.1712, 0.6922], ["O", 0.2517, 0.9089, 0.2634], ["O", 0.198, 0.3898, 0.2578], ["O", 0.2734, 0.8934, 0.6345], ["O", 0.4573, 0.1676, 0.6796], ["Zr", 0.7047, 0.4704, 0.4342], ["Zr", 0.5298, 0.1519, 0.5144], ["H", 0.8148, 0.1707, 0.1955], ["H", 0.0312, 0.6307, 0.2134], ["H", 0.8391, 0.6622, 0.23], ["H", 0.2789, 0.9855, 0.2399], ["H", 0.6779, 0.976, 0.9161], ["H", 0.0143, 0.5768, 0.9269], ["H", 0.9345, 0.4339, 0.8686], ["H", 0.4682, 0.5988, 0.8781]]}, "structure_after_r2scan": {"lattice_angstrom": [[10.97, 0.0, 0.0], [-5.485, 9.5, 0.0], [0.0, 0.0, 26.672]], "sites_fractional": [["W", 0.2237, 0.757, 0.0573], ["S", 0.8887, 0.4237, 0.9992], ["S", 0.8893, 0.424, 0.1157], ["W", 0.3904, 0.09, 0.0575], ["S", 0.0568, 0.7568, 0.9984], ["S", 0.0576, 0.7573, 0.1162], ["W", 0.2238, 0.257, 0.0574], ["S", 0.8906, 0.9233, 0.9982], ["S", 0.8908, 0.924, 0.1162], ["W", 0.3911, 0.5902, 0.0571], ["S", 0.0577, 0.2577, 0.9983], ["S", 0.0567, 0.2571, 0.1162], ["W", 0.5555, 0.9215, 0.057], ["S", 0.2248, 0.5913, 0.9985], ["S", 0.2247, 0.5904, 0.116], ["W", 0.5568, 0.4232, 0.0575], ["S", 0.2239, 0.0904, 0.9985], ["S", 0.2237, 0.09, 0.1164], ["W", 0.7237, 0.7573, 0.0574], ["S", 0.3904, 0.4229, 0.9984], ["S", 0.3904, 0.4236, 0.1163], ["W", 0.8913, 0.0902, 0.0569], ["S", 0.5574, 0.7562, 0.9982], ["S", 0.5567, 0.7564, 0.1163], ["W", 0.7222, 0.2566, 0.0573], ["S", 0.3901, 0.9235, 0.9983], ["S", 0.3897, 0.9224, 0.1161], ["W", 0.8902, 0.5911, 0.0575], ["S", 0.5561, 0.2567, 0.9983], ["S", 0.5567, 0.2568, 0.1164], ["W", 0.0571, 0.9236, 0.0573], ["S", 0.7232, 0.5903, 0.9986], ["S", 0.7233, 0.5905, 0.1164], ["W", 0.0571, 0.424, 0.0573], ["S", 0.7232, 0.0898, 0.9986], ["S", 0.7225, 0.088, 0.1149], ["O", 0.817, 0.8534, 0.5013], ["O", 0.6021, 0.6875, 0.6908], ["Zr", 0.0726, 0.1449, 0.5942], ["Zr", 0.5241, 0.6096, 0.6241], ["Zr", 0.6274, 0.6717, 0.5071], ["Zr", 0.2392, 0.633, 0.8747], ["O", 0.508, 0.0712, 0.2218], ["O", 0.3921, 0.6049, 0.8958], ["O", 0.3665, 0.6629, 0.6258], ["Zr", 0.235, 0.9174, 0.4623], ["Ta", 0.1153, 0.5154, 0.7428], ["Ta", 0.146, 0.2125, 0.3029], ["O", 0.3248, 0.9229, 0.5384], ["Zr", 0.1181, 0.8138, 0.5815], ["O", 0.921, 0.7218, 0.236], ["O", 0.5005, 0.7312, 0.4734], ["Zr", 0.3461, 0.5501, 0.3057], ["O", 0.0455, 0.4931, 0.8974], ["Zr", 0.5546, 0.3939, 0.3149], ["Zr", 0.7875, 0.0561, 0.3497], ["O", 0.3463, 0.1344, 0.4879], ["O", 0.8771, 0.0611, 0.4213], ["O", 0.4581, 0.9778, 0.45], ["Zr", 0.641, 0.6309, 0.7543], ["O", 0.2094, 0.5733, 0.8041], ["O", 0.7434, 0.5246, 0.3548], ["O", 0.1299, 0.0592, 0.27], ["O", 0.6105, 0.3181, 0.7865], ["O", 0.0612, 0.7667, 0.5073], ["O", 0.1321, 0.0039, 0.5906], ["O", 0.9588, 0.1878, 0.3017], ["O", 0.1736, 0.11, 0.7118], ["O", 0.7414, 0.2071, 0.7138], ["O", 0.6317, 0.2523, 0.4576], ["O", 0.9307, 0.0741, 0.8427], ["O", 0.6803, 0.6412, 0.4308], ["Zr", 0.4227, 0.7792, 0.4157], ["O", 0.5957, 0.7978, 0.5778], ["Zr", 0.2776, 0.336, 0.7066], ["O", 0.2616, 0.5177, 0.7034], ["O", 0.3944, 0.1771, 0.851], ["O", 0.4377, 0.9177, 0.3543], ["O", 0.8964, 0.026, 0.6371], ["O", 0.3797, 0.4094, 0.6423], ["O", 0.9063, 0.5085, 0.4293], ["Zr", 0.6293, 0.2015, 0.6481], ["O", 0.946, 0.6667, 0.6197], ["O", 0.5335, 0.1873, 0.3142], ["O", 0.6007, 0.0123, 0.5369], ["O", 0.7258, 0.1739, 0.3784], ["Zr", 0.9094, 0.5754, 0.6889], ["O", 0.3515, 0.3464, 0.3111], ["O", 0.0573, 0.2995, 0.7457], ["Zr", 0.74, 0.0085, 0.5847], ["O", 0.5074, 0.3147, 0.3907], ["O", 0.8357, 0.2997, 0.8465], ["O", 0.562, 0.5922, 0.3098], ["O", 0.01, 0.4494, 0.6685], ["O", 0.6018, 0.2638, 0.5756], ["Ta", 0.6539, 0.2176, 0.2557], ["O", 0.4784, 0.4218, 0.74], ["O", 0.2584, 0.2861, 0.7923], ["O", 0.1728, 0.6412, 0.5667], ["O", 0.8793, 0.8698, 0.3286], ["O", 0.1743, 0.4934, 0.4733], ["O", 0.6694, 0.7915, 0.7987], ["O", 0.8663, 0.0369, 0.7481], ["Zr", 0.0306, 0.8482, 0.2907], ["Zr", 0.2724, 0.9926, 0.6955], ["Zr", 0.5212, 0.1216, 0.391], ["O", 0.1422, 0.1899, 0.3716], ["O", 0.9105, 0.4433, 0.758], ["O", 0.3015, 0.0445, 0.3951], ["O", 0.6542, 0.0721, 0.797], ["Zr", 0.056, 0.5808, 0.4916], ["Zr", 0.7535, 0.4824, 0.5756], ["O", 0.6618, 0.0448, 0.2875], ["Zr", 0.1737, 0.4938, 0.6217], ["O", 0.8233, 0.2487, 0.214], ["O", 0.3395, 0.9687, 0.7605], ["O", 0.6674, 0.4967, 0.5057], ["O", 0.1461, 0.2145, 0.4854], ["Zr", 0.0585, 0.1089, 0.7842], ["O", 0.0397, 0.7235, 0.3407], ["O", 0.8967, 0.4665, 0.5365], ["Zr", 0.7046, 0.7179, 0.3608], ["O", 0.22, 0.735, 0.4379], ["Ta", 0.7485, 0.2726, 0.7837], ["O", 0.1041, 0.9662, 0.8101], ["Ta", 0.4503, 0.339, 0.8089], ["O", 0.1085, 0.5036, 0.3226], ["Ta", 0.9553, 0.0271, 0.4749], ["Ta", 0.2721, 0.4176, 0.5022], ["O", 0.8394, 0.374, 0.298], ["Zr", 0.9494, 0.5238, 0.3535], ["O", 0.2698, 0.8241, 0.8723], ["Zr", 0.0088, 0.392, 0.2584], ["Zr", 0.4183, 0.8398, 0.5852], ["O", 0.404, 0.7215, 0.266], ["O", 0.6269, 0.3749, 0.2465], ["O", 0.3613, 0.6067, 0.3742], ["Zr", 0.2801, 0.9763, 0.8287], ["O", 0.9225, 0.0998, 0.5407], ["O", 0.6383, 0.8538, 0.3731], ["O", 0.0825, 0.9773, 0.448], ["O", 0.5565, 0.9867, 0.6317], ["O", 0.5457, 0.5141, 0.8341], ["O", 0.7357, 0.4207, 0.6523], ["O", 0.1609, 0.3557, 0.5663], ["O", 0.3869, 0.4082, 0.452], ["O", 0.6873, 0.6241, 0.5843], ["O", 0.8084, 0.1969, 0.6218], ["O", 0.1053, 0.276, 0.6535], ["O", 0.817, 0.642, 0.7365], ["O", 0.1121, 0.6783, 0.7209], ["Ta", 0.7439, 0.9744, 0.8202], ["O", 0.0541, 0.5537, 0.2163], ["Zr", 0.4426, 0.9118, 0.2806], ["Zr", 0.2817, 0.2046, 0.4259], ["O", 0.4291, 0.5318, 0.5444], ["O", 0.6583, 0.9318, 0.8846], ["Zr", 0.9067, 0.179, 0.6885], ["O", 0.2442, 0.8982, 0.2646], ["O", 0.1882, 0.3772, 0.258], ["O", 0.2652, 0.8656, 0.6367], ["O", 0.4414, 0.1559, 0.6763], ["Zr", 0.6909, 0.4541, 0.4349], ["Zr", 0.5196, 0.1309, 0.5144], ["H", 0.8086, 0.1742, 0.1909], ["H", 0.0314, 0.6281, 0.2136], ["H", 0.8288, 0.6441, 0.2284], ["H", 0.2715, 0.9769, 0.2419], ["H", 0.6804, 0.9982, 0.9116], ["H", 0.9873, 0.4923, 0.9248], ["H", 0.9224, 0.3713, 0.8636], ["H", 0.4694, 0.5992, 0.8805]]}, "definitions": "The barrier for holes is the channel's valence edge less the insulator's, and that for electrons is the insulator's conduction edge less the channel's. By our own rule, the glass's valence edge passes over one filled level for every 20 anions, which in oxides usually puts it 0.2 to 0.7 eV under the highest, and with nitrogen can put it further. Its conduction edge passes over up to as many empty levels that are spread over fewer than ten atoms.", "run_times": ["r²SCAN and HSE06 on the channel in our DFT code, 2 runs (3 to 12 atoms): 22 to 28 s each on 16 vCPUs (AMD EPYC, Intel Xeon).", "melt, quench and vibrations of the glass with PET-MAD, 6 runs (93 atoms): 1,764 to 1,951 s each on 4 vCPUs (AMD EPYC).", "r²SCAN relaxation of the glass in our DFT code, 6 runs (93 atoms): 109 to 373 s each on 16 vCPUs (AMD EPYC, Intel Xeon).", "levels of the glass in our DFT code, once with HSE06 and twice with dielectric-dependent PBE0, 6 runs (93 atoms): 173 to 375 s each on 16 vCPUs (AMD EPYC).", "melt and quench of the film with PET-MAD, 16 runs (136 atoms): 1,076 to 2,406 s each on 4 vCPUs (AMD EPYC, Intel Xeon).", "relaxation of the sheet on the film with PET-MAD and D3, 16 runs (172 atoms): 397 to 988 s each on 4 vCPUs (AMD EPYC).", "r²SCAN+rVV10 relaxation of the stack in our DFT code, 16 runs (172 atoms): 67 to 182 s each on 16 vCPUs (AMD EPYC, Intel Xeon)."]}